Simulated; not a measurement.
{"formula": "Hf3VFe4", "space_group": "P4/mmm", "property": "magnetocrystalline anisotropy and orbital moments", "method": {"name": "r²SCAN with spin–orbit coupling, in the projected form, by second variation, summed by tetrahedra", "program": "dft", "known_error": "On 20 ferromagnetic metals in our tests, given their measured structures and orders, it had the measured easy direction for 16 and the anisotropy constant within a factor of two for 10, but another order can reverse its sign. r²SCAN has no unique form for spins that can tilt. On 60 random magnets with small cells, in the DFT code but with smearing, older PAW data and coarser k-meshes, the spin–orbit part in its multicollinear form, which we trust less, differed from the projected form's by a median of 21%, and had the other sign for 6. In the projected form, second variation came within 10% of self-consistent runs for 56 of the 58 of those that had both."}, "notes": ["The anisotropy field is 2K/M, the magnetic hardness is √(K/μ₀M²), and the bound on the energy product is for a coercivity as large as that field.", "With so heavy an element, second variation can be a third off a self-consistent result.", "The anisotropy is for 0 K, and includes the dipolar energy. We haven't tested the orbital moments against measurements.", "The remaining notes are on the crystal's structure and ground state.", "r²SCAN puts the magnetic metals Cr, Fe and Co too low in energy beside many of their compounds, so one that has been made can seem unstable, most of all where that element is among its competing phases.", "r²SCAN can give a metal moments that are too large, or that the real one lacks, and can choose the wrong order."], "values": {"anisotropy_constant_MJ_per_m3": 1.04, "anisotropy_energy_meV_per_magnetic_atom": 0.16, "easy_axis": "c", "direction_is_clear_of_the_k_point_error": true, "anisotropy_field_T": 11, "magnetic_hardness_parameter": 4.9, "bound_on_the_energy_product_kJ_per_m3": 11, "spin_magnetisation_T": 0.23, "orbital_moments_μB": {"spins along c": {"Hf1": -0.034, "Hf2": -0.048, "V": -0.019, "Fe1": 0.015, "Fe2": 0.053}, "spins along [110]": {"Hf1": -0.033, "Hf2": -0.037, "V": -0.037, "Fe1": 0.024, "Fe2": 0.061}}}, "structure": {"cell": {"a": 3.096, "c": 12.54}, "sites": [["Hf", "1a", 0, 0, 0], ["Hf", "2g", 0, 0, 0.2521], ["V", "1b", 0, 0, 0.5], ["Fe", "2h", 0.5, 0.5, 0.1276], ["Fe", "2h", 0.5, 0.5, 0.39]], "relaxed_in": "r²SCAN", "starting_structure": "a guess, made by putting other elements into a known structure and scaling its cell"}, "ground_state": {"method": "r²SCAN", "program": "dft", "energy_above_hull_meV_per_atom": 121, "magnetic_order": "ferrimagnetic"}, "notes_on_the_results": {"notes": ["In the calculated order, spins are opposed in all of the Fe2–V pairs at 2.59 Å and in none of the Fe2–Fe2 pairs at 2.76 Å. An element's sites are numbered as they come in the structure. The real crystal's pattern can be another.", "Spin–orbit coupling is added to the collinear state by second variation. In r²SCAN the spin moments within atomic spheres are Hf1 −0.30, Hf2 −0.36, V −1.70, Fe1 1.05, Fe2 2.37 μB. The magnetic atoms are taken to be those of V, Fe1 and Fe2.", "The easy axis is c. Spins at right angles to it, along [110], cost 0.155 meV per magnetic atom more, so K = 1.04 MJ/m³, to within about 0.31 from the k-points and how they are summed.", "In meV per magnetic atom, the energy along [110] less that along c is made of +0.230 from spin–orbit coupling in second variation with smearing, −0.077 from removing the smearing and +0.003 from the dipolar fields between the atoms (without a sample's shape). Half the change in each element's spin–orbit energy is Hf +0.294, V +0.007, Fe −0.081. That splits what two elements cause together equally between them, and would add up to the first part if second order were exact.", "Orbital moments are means over a site's atoms, projected on orthogonalised (Löwdin) atomic orbitals, in second variation, and positive where parallel to the atom's spin.", "The dipolar part is summed over the spin density of the run without spin–orbit coupling. It leaves out each atom's field on itself, taking an atom to be all the points that lie nearest to it.", "In its projected form, r²SCAN sees the spin density only along the direction that is being tested, so a tilt of the spins away from that direction has no exchange field.", "The moments in this calculation differ from the ground state's by up to 0.16 μB, so it may be in another electronic state, with another anisotropy.", "The finest k-mesh has 7,776 points. The directions' energies are summed on it by tetrahedra, which have no smearing but converge more slowly with the k-mesh. The density, the spin and orbital moments and the elements' shares have a Gaussian smearing of 0.1 eV. The PAW data and the cutoff, of 561 eV, are the defaults of the DFT code."]}, "run_times": {"this_property": ["r²SCAN single point (8 atoms, 288 k-points, spin-polarised): 62 s on 4 vCPUs (Intel Xeon).", "NumPy and SciPy, dipolar sum over the spin density: 8 s on 4 vCPUs (Intel Xeon).", "r²SCAN single point with force-theorem magnetic anisotropy, continued from the converged state, 2 runs (8 atoms, 288 k-points, spin-polarised): 5.7 min (2,304-point k-mesh for the non-self-consistent bands) and 13 min (7,776-point k-mesh for the non-self-consistent bands) on 4 vCPUs (Intel Xeon).", "Together these used 79 vCPU-minutes."]}}